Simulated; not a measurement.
{"formula": "LiSrBO3", "space_group": "P2_1/c", "property": "surface energy and band edges", "of": {"face": "(1 0 0)", "termination": "O, with Li at 0.18 Å beneath it as cut"}, "method": {"name": "r²SCAN on a slab, with HSE06 for the band edges that are marked so", "program": "dft", "known_error": "In our tests on ten faces, ionisation energies were on average 0.4 eV off in HSE06 and 0.8 in r²SCAN, and up to 1.1 and 1.7 too low (MgO), and seven faces' affinities 0.3 and 0.4 eV off on average, and up to 0.9 and 1.2; the surface energy is untested."}, "notes": ["The band edges are the crystal's own, and leave out the face's states in the gap.", "The cut breaks 15.5 Li–O (2.00 to 2.12 Å) and 7.8 Sr–O (2.52 Å) bonds per nm², for the two new faces together.", "The slab is bare and stoichiometric. A learned potential (PET-OMat) chose its cut and starting positions, from which r²SCAN relaxed it, with its middle held. A reconstruction may have been missed.", "The remaining notes are on the crystal's structure and ground state.", "The gap in r²SCAN is typically 20 to 30% too narrow, by our tests."], "caution": "Some of these results are doubtful; see the notes after them.", "values": {"surface_energy_J_per_m2": 0.83, "ionisation_energy_eV": 5.89, "electron_affinity_eV": 0.73, "ionisation_energy_hse06_eV": 6.72, "electron_affinity_hse06_eV": 0.49, "gap_at_face_eV": 4.34, "filled_surface_states_above_valence_top_eV": 0.41, "empty_surface_states_below_conduction_bottom_eV": 0.41, "tensile_surface_stress_averaged_over_directions_N_per_m": -0.4, "outer_atoms_move_out_from_slab_middle_A": {"O": -0.24}}, "structure": {"cell": {"a": 6.478, "b": 6.699, "c": 7.682, "beta": 122.64}, "sites": [["Li", "4e", 0.0915, 0.0918, 0.1937], ["Sr", "4e", 0.3347, 0.6238, 0.135], ["B", "4e", 0.2359, 0.135, 0.9256], ["O", "4e", 0.0582, 0.1123, 0.7168], ["O", "4e", 0.2574, 0.5098, 0.5621], ["O", "4e", 0.3851, 0.1997, 0.4924]], "relaxed_in": "r²SCAN", "starting_structure": "a measured one from the Crystallography Open Database", "slab": {"atoms": 72, "thickness_A": 16.4, "surface_cell": {"a": 6.7, "b": 7.68, "gamma": 90.0}}}, "ground_state": {"method": "r²SCAN", "program": "dft", "energy_above_hull_meV_per_atom": 0, "magnetic_order": "none"}, "notes_on_the_results": {"notes": ["The lowest of the face's empty states lies only 1.14 eV under the vacuum level, and so may reach well outside the face."]}, "run_times": {"this_property": ["The learned potential PET-OMat, first guess at the structure, which DFT may not use (24 atoms): 19 s on 4 vCPUs (AMD EPYC).", "The learned potential PET-OMat, screening and relaxations of candidate slabs, 3 runs (at most 128 atoms): from 2.5 min (1 face) to 17 min (15 faces) on 16 vCPUs (AMD EPYC), summing to 22 min.", "r²SCAN relaxation in a fixed cell, 6 runs (9 k-points, cell with vacuum): from 24 s to 55 s (both of those: 72 atoms, 5 steps) on 16 vCPUs (Intel Xeon), summing to 3.9 min.", "r²SCAN single point, 6 runs (cell with vacuum): from 17 s (48 atoms, 9 k-points) to 36 s (72 atoms, 9 k-points) on 16 vCPUs (Intel Xeon), summing to 2.4 min.", "r²SCAN single point, 6 runs: from 14 s (24 atoms, 36 k-points) to 34 s (48 atoms, 4 k-points, cell with vacuum) on 4 vCPUs (Intel Xeon), summing to 2.4 min.", "r²SCAN single point with band energies, 3 runs (72 atoms, cell with vacuum): from 45 s (9 k-points, bands at 16 k-points) to 69 s (9 k-points, bands at 20 k-points) on 16 vCPUs (Intel Xeon), summing to 2.9 min.", "r²SCAN single point with band energies, 2 runs (24 atoms, bands at 1 k-point): 11 s (3×3×3 k-mesh) and 12 s (24 k-points) on 4 vCPUs (Intel Xeon).", "HSE06 single point with band energies (24 atoms, 3×3×3 k-mesh, bands at 2 k-points): 20 s on 16 vCPUs (Intel Xeon).", "HSE06 single point, 3 runs (48 atoms, 4 k-points, cell with vacuum): 30 to 51 s each on 16 vCPUs, summing to 2.1 min.", "Together these used 9.2 vCPU-hours.", "These runs were for 3 cuts of its faces together."]}}